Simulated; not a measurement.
{"formula": "Sc3IrC4", "space_group": "Immm", "property": "surface energy and work function", "of": {"face": "(0 0 1)", "termination": "Sc, with 2 C at 0.77 Å beneath it as cut"}, "method": {"name": "r²SCAN on a slab", "program": "dft", "known_error": "In our r²SCAN tests, work functions were 0.2 eV too low on average and up to 0.7 (37 faces of 16 crystals), and five elements' mean surface energies within 21% of measurement; compounds' are untested."}, "notes": ["The surface stress is rough: in our test on one face of a metal, it went from 0.8 to 1.9 N/m with the mesh and the thickness.", "The cut breaks 26.2 Sc–C (2.33 Å) and 26.2 Sc–Sc (3.16 Å) bonds per nm², for the two new faces together.", "The slab is bare and stoichiometric. A learned potential (PET-OMat) chose its cut and starting positions, from which r²SCAN relaxed it. A reconstruction may have been missed, and no other thickness was tried.", "The values leave out spin–orbit coupling.", "The remaining notes are on the crystal's structure and ground state.", "A measured crystal that otherwise matches it is reported with a distortion to a lower symmetry, which the calculated one lacks."], "values": {"surface_energy_J_per_m2": 2.02, "work_function_eV": 2.0, "tensile_surface_stress_averaged_over_directions_N_per_m": 2.3, "outer_atoms_move_out_from_slab_middle_A": {"Sc": -0.13}}, "structure": {"cell": {"a": 3.447, "b": 4.432, "c": 12.187}, "sites": [["Sc", "2a", 0, 0, 0], ["Sc", "4j", 0.5, 0, 0.3094], ["Ir", "2c", 0.5, 0.5, 0], ["C", "8l", 0, 0.3364, 0.3722]], "relaxed_in": "r²SCAN", "starting_structure": "a calculated one from the Materials Project", "slab": {"atoms": 24, "thickness_A": 18.3, "surface_cell": {"a": 3.45, "b": 4.43, "gamma": 90.0}}}, "ground_state": {"method": "r²SCAN", "program": "dft", "energy_above_hull_meV_per_atom": 0, "magnetic_order": "none"}, "run_times": {"this_property": ["The learned potential PET-OMat, first guess at the structure, which DFT may not use (8 atoms): 12 s on 4 vCPUs (AMD EPYC).", "The learned potential PET-OMat, screening and relaxations of candidate slabs, 3 runs (at most 112 atoms): from 36 s (1 face) to 3.9 min (15 faces) on 16 vCPUs, summing to 5.3 min.", "r²SCAN relaxation in a fixed cell, 3 runs (cell with vacuum): from 20 s (24 atoms, 99 k-points, 5 steps) to 49 s (40 atoms, 42 k-points, 6 steps) on 16 vCPUs (AMD EPYC), summing to 1.7 min.", "r²SCAN single point, 6 runs: from 25 s (8 atoms, 2,288 k-points) to 50 s (40 atoms, 90 k-points, cell with vacuum) on 16 vCPUs (AMD EPYC), summing to 3.9 min.", "Together these used 2.9 vCPU-hours.", "These runs were for 3 cuts of its faces together."]}}